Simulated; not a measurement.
{"formula": "Na3Zn2PdO6", "space_group": "C2/m", "property": "relaxed structure and formation energy", "method": {"name": "r²SCAN", "program": "dft", "known_error": "On oxides and halides in our tests, it missed measured formation enthalpies by 0.07 eV per atom and volumes by 1% on average. Its competing phases and elements may have used any of our builds. Put on one zero, their energies agreed within 0.13 meV per atom in nine of ten, but about one magnetic run in fifty ended in another state."}, "notes": ["A learned potential took the relaxation's first steps, and DFT finished it. No distortion of lower symmetry was looked for, except any that an order of spins or orbitals brings, so the crystal may be unstable against one.", "The hull is built from a list of measured and predicted phases of these elements, in the same method. Most of those were relaxed by a learned potential and then loosely by DFT, which in a few left the potential's cell as it was.", "In our tests the cohesive energies of 22 transition metals missed by 0.4 eV per atom on average, and a compound carries its elements' errors in proportion.", "The states at the Fermi level are averaged over about 0.1 eV.", "A label such as Na1 counts that element's sites, in the structure's order.", "The formation energy is relative to bcc Na, hcp Zn, fcc Pd (ferromagnetic in r²SCAN, unlike the real metal; the moments lower that metal by about 10 meV per Pd atom) and O₂ molecules.", "Our list of phases has no other structure of this formula, so none was compared.", "Without a U, r²SCAN can turn an insulating oxide or halide with moments into a metal.", "r²SCAN can give a metal moments that are too large, or that the real one lacks, and can choose the wrong order."], "caution": "Some of these results are doubtful; see the notes after them.", "structure": {"cell": {"a": 5.321, "b": 9.208, "c": 5.542, "beta": 108.84}, "sites": [["Na", "2a", 0, 0, 0], ["Na", "4g", 0, 0.3302, 0], ["Zn", "4h", 0, 0.1669, 0.5], ["Pd", "2d", 0, 0.5, 0.5], ["O", "4i", 0.2492, 0, 0.7037], ["O", "8j", 0.2279, 0.3401, 0.7056]], "relaxed_in": "r²SCAN", "before_relaxation": {"source": "a calculated one from the Alexandria database", "space_group": "C2/m", "cell": {"a": 5.422, "b": 9.381, "c": 5.633, "beta": 108.9}, "sites": [["Na", "2a", 0, 0, 0], ["Na", "4g", 0, 0.3311, 0], ["Zn", "4h", 0, 0.1669, 0.5], ["Pd", "2d", 0, 0.5, 0.5], ["O", "4i", 0.2491, 0, 0.703], ["O", "8j", 0.2276, 0.3402, 0.7053]]}}, "values": {"formation_energy_eV_per_atom": -1.353, "energy_above_hull_meV_per_atom": 18, "cohesive_energy_eV_per_atom": 3.63, "band_gap_eV": 0.0, "states_at_fermi_level_per_eV_per_atom": 0.61, "unenhanced_sommerfeld_coefficient_mJ_per_K2_per_mol_of_atoms": 1.43, "density_g_per_cm3": 5.2, "volume_Å3_per_atom": 10.71, "magnetic_order": "ferromagnetic", "kind_of_order_is_decided_in_this_method": false, "net_moment_μB_per_formula_unit": 1.0, "dimensions_of_bonding": 3, "is_polar": false, "nearest_neighbours_Å": {"Pd–O": 2.01, "Zn–O": 2.1, "Na–O": 2.32}, "neighbours": {"Na1": "6 O (4 at 2.32 and 2 at 2.42 Å) [NaO₆ octahedron, angles 79 to 101°]", "Na2": "6 O (2 at 2.33, 2 at 2.35 and 2 at 2.39 Å) [NaO₆ octahedron, angles 78 to 100°]", "Zn": "6 O (4 at 2.10 and 2 at 2.11 Å) [ZnO₆ octahedron, angles 81 to 96°]", "Pd": "6 O at 2.01 Å [PdO₆ octahedron, angles 86 to 94°]", "O1": "1 Pd at 2.01 Å, 2 Zn at 2.10 Å and 3 Na (2 at 2.35 and 1 at 2.42 Å)", "O2": "1 Pd at 2.01 Å, 2 Zn at 2.10 and 2.11 Å and 3 Na (1 at 2.32, 1 at 2.33 and 1 at 2.39 Å)"}, "shortest_distances_of_other_pairs_Å": {"Na–Na": 3.04, "Zn–Pd": 3.07, "Zn–Zn": 3.07, "Na–Zn": 3.15, "Na–Pd": 3.16}, "lowest_mixture_of_other_formulas": [{"formula": "Na2PdO3", "space_group": "Fddd", "share_of_atoms": 0.5, "formation_energy_eV_per_atom": -1.252, "structure_is_by_analogy": true}, {"formula": "ZnO", "space_group": "P6_3mc", "share_of_atoms": 0.333, "formation_energy_eV_per_atom": -1.636, "structure_is_from": "the Materials Project"}, {"formula": "Na2O2", "space_group": "P-62m", "share_of_atoms": 0.167, "formation_energy_eV_per_atom": -1.196, "structure_is_from": "the Materials Project"}], "energy_above_that_mixture_meV_per_atom": 18}, "notes_on_the_results": {"notes": ["A rougher run with slight opposed spins ended close enough in energy to parallel spins that those may not be the lowest, so the kind of order isn't decided.", "Through its 6 O, each Na shares edges with 6 Na, 4 Zn and 2 Pd, and corners with 4 Zn and 2 Pd. Through its 6 O, Zn shares edges with 6 Na, 3 Zn and 3 Pd, and corners with 6 Na. Through its 6 O, Pd shares edges with 6 Na and 6 Zn, and corners with 6 Na.", "The relaxed crystal is itself among the listed phases, one from Alexandria.", "Its Fermi level lies about 0.3 eV below a gap of about 1.9 eV, with 1 hole between them for every 12 atoms."]}, "run_times": {"relaxation_and_ground_state": ["The learned potential PET-MAD, first guess at the structure, which DFT may not use (12 atoms): 14 s on 4 vCPUs (AMD EPYC).", "r²SCAN single point, 6 runs (12 atoms): from 6 s (160 k-points, light settings) to 24 s (180 k-points, spin-polarised, light settings) on 4 vCPUs, summing to 84 s.", "r²SCAN single point, 7 runs: from 9 s (12 atoms, 800 k-points) to 25 s (12 atoms, 800 k-points, spin-polarised) on 16 vCPUs, summing to 91 s.", "r²SCAN relaxation (12 atoms, 288 k-points, spin-polarised, 5 steps): 20 s on 16 vCPUs (Intel Xeon).", "r²SCAN single point with band energies, 3 runs (12 atoms, 800 k-points, spin-polarised): from 30 s (bands at 30 k-points) to 38 s (bands at 59 k-points) on 16 vCPUs (Intel Xeon), summing to 1.7 min.", "Together these used 63 vCPU-minutes."]}}